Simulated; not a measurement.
{"subject": "Segregation of Cl in place of Si to the metastable form of the coincidence interface of Si-terminated NiSi2(111) with O-terminated α-quartz SiO2(0001)", "series": ["Guests in place of Si at the metastable form of the coincidence interface of Si-terminated NiSi2(111) with O-terminated α-quartz SiO2(0001), in which the guest changes", "Cl in place of Si at the interfaces of NiSi2 (fluorite), in which the other material or the faces that meet changes"], "method": "Plane-wave PAW r²SCAN, at a cutoff of 540 eV, with no spin–orbit coupling, zero-point energy or entropy. The periodic cell has 179 sites and one guest for every 0.88 nm² of the interface, 10.1 Å from its images. Its size is fixed, and its second interface, whose atoms are held, is 16.7 Å away across the NiSi2. The learned potential PET-MAD proposed forms at the interface from 76 starts. r²SCAN relaxed 6 of those forms, mostly the likeliest to be lowest. The perfect crystal, in a cell of 96 sites, was searched likewise. Throughout, the perfect crystal included, the guest replaces one Si atom. It may prefer another sort of site, which isn't compared here. A guest beside a vacancy wasn't tried, and a large one may lie lower there. Nor was it tried on the sites of the SiO2 or inside that, where it may lie lower. Relaxations ran to 0.015 eV/Å, looser than the program's default, on 4 k-points with a Gaussian smearing of 0.25 eV. Each energy is a single point on 24 k-points, at a smearing of 0.15 eV, with a search for lower electronic states, extrapolated to no smearing. In those the program solves a few k-points and interpolates to the rest, which isn't its default, and the search's trials take a coarser mesh. The other cells' meshes are about as dense. The other methods are such single points on r²SCAN's lowest structures, scaled to their own volume of NiSi2: PBEsol (510 eV, lengths × 1.0007) and RPBE (510 eV, lengths × 1.0174). Neighbours are an element's atoms up to 1.25 times as far as its nearest. A segregation energy is a form's energy less that of the guest's lowest form in the perfect crystal, so a negative one means that the interface binds it. Whether the guest would dissolve or precipitate isn't tested.", "known_errors": "In our tests on 6 cases at interfaces, twice the area moved the lowest segregation energy by 0.04 eV on average (8% of the mean size, and at most 0.11 eV), and the change in the work of separation by 0.07 eV on average (8% of the mean size, and at most 0.18 eV). Harder searches on other potentials found a form over 0.05 eV lower, in the bulk or at the interface, in none of 20 random cases, and on the faces in 4 of 20. None of those tests had a compound wire or SiO2. ", "lab_check": "Too few measurements could be compared to pass or fail our segregation energies at interfaces. Against the only one, a loosely measured enthalpy at Al's interface with Al₂O₃, r²SCAN bound the guest too weakly, by 57% of the measured size.", "clean_interface": {"method": "r²SCAN", "surface_cells_of_wire_and_partner": [7, 4], "angle_between_their_shortest_lattice_vectors_deg": 19.1, "wire_strain_percent": 0, "partner_principal_strains_percent": [2.4, 2.4], "wire_thickness_A": 16.7, "partner_thickness_A": 10.9, "wire_atoms_in_a_full_layer": 21, "wire_atoms_added_at_the_interface": 6, "wires_outer_layers": [{"atoms": 27, "spacing_from_the_partners_first_layer_A": 3.19}], "pairs_across_the_interface": {"Ni-O": {"shortest_A": 3.21}, "Ni-Si": {"shortest_A": 3.96}, "Si-O": {"shortest_A": 1.61, "within_2.12_A": {"pairs_per_nm2": 9.1, "mean_A": 1.64}}, "Si-Si": {"shortest_A": 3.0}}, "a_layer_of_the_wire": "It has 3 planes, over which its values are means. The outermost plane is 1.78 Å from the partner's first layer.", "work_of_separation_J_m2": 5.47, "parted_face": "The faces keep the interface's own arrangement or number of atoms, so they aren't both perfect.", "work_of_adhesion_against_a_perfect_face_J_m2": 4.78, "work_of_parting_one_layer_within_the_wire_J_m2": 2.41, "bonds_that_the_partners_bare_face_formed_A": {"O-O": [1.45, 1.45]}, "partner": "Every layer of it has distorted, by 0.23 to 0.83 Å.", "found_by": "learned potentials' searches over translations and the number of the wire's formula units, with the lowest forms relaxed in r²SCAN. The orientation and termination were chosen, and the interface was kept sharp.", "antisites": "The clean interface already has Ni on a site of the crystal's Si (2.4 Å from the plane). Sites here are named by their atoms in the clean cell. So a guest or vacancy in such an atom's place is really on the other sublattice, and its binding includes that antisite's removal, while the other element in its place restores the crystal's order."}, "doubts": ["Some of these results are doubtful; see the notes after them."], "in_the_perfect_crystal": [{"form": "in place of Si", "r²SCAN": {"site_without_the_guest": {"neighbours": "4 Ni at a mean 2.33 Å and 6 Si at a mean 2.69 Å", "Voronoi_volume_A3": 14.0}, "guest_off_that_site_A": 0.71, "guest_to_neighbours_A": {"Ni": [2.32, 2.32, 2.32], "Si": [2.54, 2.54, 2.54, 3.15, 3.15, 3.16]}, "guest_Voronoi_volume_A3": 15.5, "largest_move_of_the_host_A": 0.18, "guest_Bader_charge_e": -0.62}}], "at_the_interface": [{"form": "off its site, 0.6 Å from the plane, with one Si site (the roomiest) left empty 1.8 Å away", "such_places_per_nm2": 1.14, "r²SCAN": {"site_without_the_guest": {"neighbours": "3 Ni at a mean 2.31 Å and 3 Si at a mean 2.60 Å", "Voronoi_volume_A3": 22.1}, "guest_off_that_site_A": 1.79, "guest_to_neighbours_A": {"Si": [2.17], "O": [2.83, 2.93, 3.34, 3.46], "Ni": [2.9, 3.1]}, "guest_Voronoi_volume_A3": 25.3, "largest_move_of_the_host_A": 0.46, "guest_Bader_charge_e": -0.77, "segregation_energy_eV": -3.6}}, {"form": "in place of Si, 1.2 Å from the plane", "such_places_per_nm2": 1.14, "r²SCAN": {"site_without_the_guest": {"neighbours": "3 Ni at a mean 2.30 Å and 4 Si at a mean 2.58 Å", "Voronoi_volume_A3": 16.5}, "guest_off_that_site_A": 1.13, "guest_to_neighbours_A": {"Si": [2.27], "Ni": [2.47, 2.5], "O": [2.87, 3.21, 3.27]}, "guest_Voronoi_volume_A3": 19.0, "largest_move_of_the_host_A": 0.55, "guest_Bader_charge_e": -0.67, "segregation_energy_eV": -2.27}}, {"form": "off its site, 1.3 Å from the plane, with one Si site left empty 2.5 Å away", "such_places_per_nm2": 1.14, "r²SCAN": {"site_without_the_guest": {"neighbours": "4 Ni at a mean 2.29 Å and 6 Si at a mean 2.69 Å", "Voronoi_volume_A3": 13.7}, "guest_off_that_site_A": 2.55, "guest_to_neighbours_A": {"Ni": [2.37, 2.37], "Si": [2.5, 3.1], "O": [3.2, 3.45, 3.72, 3.98]}, "guest_Voronoi_volume_A3": 21.8, "largest_move_of_the_host_A": 1.88, "guest_Bader_charge_e": -0.63, "segregation_energy_eV": -2.0}}, {"form": "in place of Si, 1.1 Å from the plane", "such_places_per_nm2": 1.14, "r²SCAN": {"site_without_the_guest": {"neighbours": "4 Ni at a mean 2.35 Å and 4 Si at a mean 2.66 Å", "Voronoi_volume_A3": 15.6}, "guest_off_that_site_A": 1.2, "guest_to_neighbours_A": {"Si": [2.19], "Ni": [2.44, 3.02], "O": [2.91, 3.29]}, "guest_Voronoi_volume_A3": 20.7, "largest_move_of_the_host_A": 0.5, "guest_Bader_charge_e": -0.75, "segregation_energy_eV": -1.66}}], "lowest_form": {"segregation_energy_eV": {"r²SCAN": -3.6, "PBEsol": -3.0, "RPBE": -3.25}, "agreement": "The methods agree on the sign. In r²SCAN, PBEsol and RPBE the interface binds the guest. They span 0.60 eV, or 17% of the largest."}, "cohesion": {"method": "The cell is parted between its two materials by 13 Å of vacuum, with a dipole correction, and relaxed. The change in the work of separation is the guest's energy on the faces less that in its lowest form at the interface (Rice and Wang's measure), so a positive one strengthens it and a negative one embrittles it. This is ideal brittle parting, with no plasticity, and it matters only as far as the guest gathers there. r²SCAN relaxed 5 of the potential's forms on the faces. The two materials stay joined at the cell's second interface.", "lab_check": "This sort missed its lab check, of the sign of a guest's effect on adhesion. With the guest in the lowest form that counted on either face, r²SCAN (in some cases r²SCAN+rVV10) had the right sign in 12 of 13 cases where it lowers a measured adhesion, and in 6 of 11 where it raises one (3 of 11 before we found values on oxides' faces unsound, and stopped counting them). With the guest kept on the wire's face those were 9 of 13 and 9 of 11. Most of the measurements are loose, and a bare face can be far more reactive than a real one.", "doubts": ["The bare oxygen-rich face is far more reactive than a real one, and the lowest way of pairing its oxygens wasn't searched for.", "Some of these results are doubtful; see the notes after them."], "with_the_guest_on_the_face_of_the_wire": {"form": "1.5 Å beyond the outermost plane of the face of NiSi2, with one Si site left empty 1.9 Å away", "r²SCAN": {"site_without_the_guest": {"neighbours": "3 Si at a mean 2.41 Å and 1 Ni at a mean 2.62 Å"}, "guest_off_that_site_A": 1.9, "guest_to_neighbours_A": {"Si": [2.06]}, "largest_move_of_the_host_A": 0.22, "guest_Bader_charge_e": -0.77, "change_in_work_function_eV": 0.23, "segregation_energy_eV": -5.21}, "change_in_work_of_separation_eV_per_guest": {"r²SCAN": -1.62, "PBEsol": -1.65, "RPBE": -1.55}, "at_this_coverage": {"r²SCAN": {"J_m2": -0.3, "percent_of_the_clean_work": -5.4}}, "agreement": "The methods agree on the sign. In r²SCAN, PBEsol and RPBE it lowers the work of this parting, which may not be the easiest. They span 0.10 eV, or 6% of the largest."}, "with_the_guest_on_the_face_of_the_other_material": "No value is given. That parting may be the easier one.", "notes_on_the_results": {"doubts": ["In r²SCAN, PBEsol and RPBE, on the faces, the cell without the guest is magnetic, and the guest can change its moments.", "The clean NiSi2 parts more easily within itself, so this isn't where the joint would break, and its own atoms may also gain by staying on the other face.", "So its faces are metastable, and the value of a guest that disturbs them is unsure by up to about 1.2 eV."]}}, "structure": {"about": "The lowest form at the interface, relaxed in r²SCAN, in Å, from the guest outwards. The interface is normal to z.", "cell": [[9.52, 3.298, 0.0], [-7.616, 6.596, 0.0], [-0.165, -0.34, 27.524]], "atoms": "Cl 0.00 0.00 0.00; Si -0.76 -1.89 0.73; O -2.11 -1.24 1.41; Ni -0.61 -1.61 -2.34; O 0.34 -2.22 1.89; Ni 1.33 1.57 -2.31; Si 1.31 -2.66 -1.46; O 0.70 1.32 2.99; Si 1.28 -0.53 -3.06; O 2.88 0.81 1.74; Si -2.74 0.00 2.24; O -3.12 1.32 1.35; Si 3.28 0.64 -1.47; Si 2.02 2.01 2.39; Ni -0.72 -3.59 -0.74; Si 3.74 -0.12 0.74; O 1.67 3.18 1.32; O -1.75 0.47 3.41; Ni -2.51 1.77 -2.39; Si -2.49 -0.42 -2.97; Si -2.60 -2.59 -1.51; Si 3.29 -2.30 -0.06; Si -0.53 2.84 -2.84; Si -0.34 0.81 4.10; Ni 3.18 -1.59 -2.36; Si 0.78 4.23 0.39; Si 1.27 -3.34 2.59; Ni 1.22 3.94 -1.76; O -0.65 4.29 1.22; Si -4.44 0.79 -1.48; O 2.46 -2.46 3.24; Si -0.64 -1.55 -4.56; Si -4.41 1.98 0.59; O 0.17 -0.53 4.88; Si -0.70 -3.83 -3.06; Si 1.25 1.68 -4.53; Si 3.11 2.90 -2.71; O -4.14 -0.52 2.85; Ni -4.42 -1.45 -2.25; O 2.88 2.64 3.61; O 5.23 -0.29 1.41; O 0.31 -4.12 3.61; Si -2.49 1.73 -4.60; O -0.56 1.99 5.17; Ni 1.26 -0.51 -5.43; Si 3.15 -1.57 -4.60; Si 5.03 -0.38 -2.96; Si 5.09 -2.68 -1.56; Ni -2.53 -0.47 -5.39; Si 3.80 -2.21 4.10; Si -1.16 -4.06 4.29; Si -4.42 2.82 -3.05; O -1.20 -2.80 5.29; Ni -0.61 2.83 -5.37; O 3.83 -0.71 4.71; Si -0.58 -1.48 5.97; Si -0.63 0.63 -6.12; O -5.67 2.10 1.66; O 5.11 -2.32 3.12; Si -4.42 -1.52 -4.50; Si -5.12 -0.44 4.13; Ni -0.66 -3.74 -5.39; Si 6.11 -1.38 2.24; O 0.53 4.44 5.04; Ni 3.17 2.82 -5.26; Si 0.03 3.24 6.00; Si 1.26 -2.69 -6.16; O -1.80 -0.63 6.59; Si 3.16 0.65 -6.08; Ni -6.33 1.86 -2.36; O -5.01 0.99 4.87; O -4.67 -1.60 5.15; Si -2.57 -2.66 -6.11; Si 4.33 0.33 5.84; O 3.77 -3.28 5.29; Si 1.28 3.93 -6.06; Ni 5.06 -0.44 -5.33; Ni 6.86 -1.45 -2.32; O 0.46 -1.91 7.14; O 3.05 0.70 6.74; O 1.30 2.76 6.87; Ni -4.44 2.82 -5.39; Si -4.45 0.61 -6.09; Si -4.56 2.04 6.00; Si 1.25 -0.49 -7.72; O 7.17 -0.59 3.19; O -3.44 1.42 6.96; O -1.22 3.78 6.86; Si -6.37 1.75 -4.59; Si -2.54 0.31 7.66; Si -2.55 -0.47 -7.69; Si 2.21 1.70 7.68; Si -0.63 2.82 -7.67; Si 5.09 -2.66 -6.08; Si 6.97 -1.59 -4.56; Ni -0.65 0.62 -8.47; Si -0.66 -3.76 -7.69; O 1.22 0.72 8.51; Si 1.02 -3.19 7.96; O 5.57 -0.30 6.68; Si 3.17 2.83 -7.62; O -1.43 1.10 8.53; Ni 1.25 -2.70 -8.50; Ni 3.16 0.64 -8.42; Si 5.06 -0.46 -7.65; O -3.53 -0.65 8.50; Ni -2.57 -2.66 -8.46; Si -4.46 2.83 -7.69; Ni 1.28 3.94 -8.39; O -5.86 2.44 6.88; Si -0.66 -1.58 -9.24; Si 1.26 1.75 -9.20; Si -0.08 1.09 9.41; O 4.30 -1.86 8.24; O 3.27 2.58 8.55; O -0.22 -3.89 8.73; Ni -4.47 0.62 -8.43; Si -2.56 1.73 -9.20; Si 5.78 -1.57 7.68; O 2.06 -2.77 9.12; Si 3.17 -1.57 -9.19; Ni 5.08 -2.66 -8.41; O 0.33 2.53 10.01; Si -4.47 -1.57 -9.22; Si 3.43 -2.07 9.58; Si -4.87 -0.75 9.40; O -0.36 0.05 10.62; Si -1.45 -4.14 9.75; O 3.00 -0.72 10.38; Si -0.66 0.62 -10.81; O -2.00 -2.85 10.57; Si 1.26 -2.71 -10.82; Si 3.15 0.64 -10.76; O 4.71 1.13 10.18; O 6.80 -1.33 8.90; Si -6.36 1.70 -9.25; Si -2.58 -2.66 -10.80; Si 1.25 3.93 -10.75; O -4.82 0.47 10.48; Si 6.98 -1.58 -9.19; Ni 1.24 1.75 -11.48; Si -4.47 0.62 -10.78; Ni -0.65 -1.61 -11.57; O 4.37 -3.00 10.54; Ni -2.57 1.74 -11.50; Si 0.85 3.12 11.47; Si 3.74 0.42 11.33; O 0.93 4.74 10.97; Ni 3.19 -1.57 -11.48; Si 5.07 -2.67 -10.75; Si -0.83 0.26 12.19; Si 1.28 -0.44 -12.23; Ni -4.49 -1.56 -11.52; Si -2.58 -0.46 -12.30; Si -0.66 2.84 -12.34; Si -2.69 -2.87 12.09; Si 1.12 -2.98 12.33; Si -0.66 -3.83 -12.35; Si -4.69 0.31 12.12; Si 3.11 2.78 -12.48; Ni 1.03 -0.86 13.11; Ni -0.86 2.53 12.94; Ni 2.86 2.33 12.70; Ni -6.37 1.67 -11.57; Ni -2.78 -0.76 13.00; Si 5.08 -0.46 -12.35; Si -4.47 2.83 -12.27; Si 4.83 -2.98 12.12; Ni 6.97 -1.57 -11.47; Ni -0.82 -4.13 12.94; Si 1.02 1.35 13.62; Si -0.89 -1.93 13.57; Ni 4.96 -0.75 12.91; Si -2.75 1.43 13.55; Si 3.03 -1.88 13.62; Ni -4.68 2.46 13.05; Si -4.68 -1.87 13.60; Si -6.58 1.25 13.54; Si 6.80 -1.91 13.64"}, "notes_on_the_results": {"doubts": ["The clean interface is only metastable. "]}, "run_times": ["relaxations with the learned potential PET-MAD, which propose the guest's sites, 3 runs (96 to 179 atoms): 53 to 1,769 s each on 16 vCPUs (AMD EPYC, Intel Xeon).", "r²SCAN relaxation, 15 runs (96 to 179 atoms): 122 to 1,211 s each on 8 vCPUs (AMD EPYC, Intel Xeon).", "r²SCAN single point, with a search for lower electronic states, in the DFT code, 2 runs (96 atoms): 524 to 665 s each on 8 vCPUs (AMD EPYC).", "PBEsol stresses of the perfect crystal, for its lattice, in the DFT code (3 atoms): 6 s on 16 vCPUs (AMD EPYC).", "PBEsol single point, with a search for lower electronic states, in the DFT code, 2 runs (96 atoms): 283 to 288 s each on 8 vCPUs (AMD EPYC, Intel Xeon).", "RPBE stresses of the perfect crystal, for its lattice, in the DFT code (3 atoms): 6 s on 16 vCPUs (AMD EPYC).", "RPBE single point, with a search for lower electronic states, in the DFT code, 2 runs (96 atoms): 318 to 368 s each on 8 vCPUs (AMD EPYC, Intel Xeon).", "r²SCAN single point, with a search for lower electronic states, in the DFT code (179 atoms): 811 s on 16 vCPUs (AMD EPYC).", "r²SCAN single point, with a search for lower electronic states, in the DFT code, 7 runs (179 atoms): 40 to 140 s each on one H200.", "PBEsol single point, with a search for lower electronic states, in the DFT code, 5 runs (179 atoms): 21 to 77 s each on one H200.", "PBEsol single point, with a search for lower electronic states, in the DFT code (179 atoms): 597 s on 16 vCPUs (Intel Xeon).", "RPBE single point, with a search for lower electronic states, in the DFT code, 5 runs (179 atoms): 24 to 77 s each on one H200.", "RPBE single point, with a search for lower electronic states, in the DFT code (179 atoms): 441 s on 16 vCPUs (AMD EPYC).", "r²SCAN relaxation (179 atoms): 1,198 s on 16 vCPUs (AMD EPYC).", "r²SCAN relaxation, 10 runs (179 atoms): 28 to 63 s each on one H200.", "r²SCAN single point, with a search for lower electronic states, in the DFT code (179 atoms): 125 s on one H100."]}